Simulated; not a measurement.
{"formula": "LaGaSn", "space_group": "Cc", "property": "plasma frequency and Fermi velocity", "method": {"name": "r²SCAN", "program": "The DFT code and BoltzTraP2 26.3.1", "known_error": "In our tests on 28 metals, its plasma frequencies missed the measured ones by 13% in the median and were mostly too high, most of all in the magnets Fe and FeSn, at 1.7 and 2.6 times the measured."}, "notes": ["BoltzTraP2 interpolated the bands from 8673 irreducible k-points. The sums over the Fermi surface are at 300 K, without spin–orbit coupling. The plasma frequency is Drude's, unscreened. All electrons are taken to have one mean free path λ, which isn't calculated. Correlations that make electrons heavier are left out."], "caution": "Some of these results are doubtful; see the notes after them.", "structure": {"cell": {"a": 6.445, "b": 6.425, "c": 8.407, "beta": 112.2}, "sites": [["La", "4a", 0, 0.1171, 0], ["Ga", "4a", 0.1407, 0.4349, 0.667], ["Sn", "4a", 0.3945, 0.1074, 0.8333]], "relaxed_in": "r²SCAN", "starting_structure": "a calculated one from the Alexandria database"}, "values": {"plasma_frequency_eV": 0.94, "rms_fermi_velocity_1e5_m_per_s": 3.91, "resistivity_times_mean_free_path_1e-16_ohm_m2": 236, "lowest_plasma_frequency_eV": 0.89, "highest_plasma_frequency_eV": 1.02, "resistivity_times_mean_free_path_along_best_axis_1e-16_ohm_m2": 226, "resistivity_times_mean_free_path_along_worst_axis_1e-16_ohm_m2": 249}, "ground_state": {"method": "r²SCAN", "program": "dft", "energy_above_hull_meV_per_atom": 28, "magnetic_order": "none"}, "notes_on_the_results": {"notes": ["The plasma frequency is 1.02 eV along [10−1], 0.91 along b and 0.89 at 16° from [101], with a root mean square of 0.94. On their own k-mesh, these sums have 0.060 states per eV and atom at the Fermi level.", "The resistivity times λ is 226 × 10⁻¹⁶ Ω m² at 5° from c, 234 along b and 249 at 5° from the normal to the bc plane, with a harmonic mean of 236.", "In this method it has few carriers, whose number rests on a slight overlap of the bands, so these figures are only rough.", "The remaining notes are on the crystal's structure and ground state.", "The crystal lies 28 meV per atom above another structure of this formula, one from Alexandria in space group P3m1.", "The ground state's bands, in r²SCAN, touch or overlap only slightly, and that functional can close a real gap."]}, "run_times": {"this_property": ["r²SCAN single point with band energies (6 atoms, 288 k-points, bands at 126 k-points): 30 s on 4 vCPUs (Intel Xeon).", "r²SCAN single point with band energies, 10 runs (6 atoms, 288 k-points): from 10 s (bands at 320 k-points) to 97 s (bands at 2,891 k-points) on 16 vCPUs, summing to 6.1 min.", "BoltzTraP2, band interpolation and Boltzmann transport, 4 runs (6 atoms): from 3 s (3 bands, 126 irreducible k-points) to 37 s (4 bands, 2,913 irreducible k-points) on 4 vCPUs (Intel Xeon), summing to 48 s.", "BoltzTraP2, band interpolation and Boltzmann transport (6 atoms, 4 bands, 8,673 irreducible k-points): 3.1 min on 32 vCPUs (Intel Xeon).", "Together these used 3.4 vCPU-hours."]}}